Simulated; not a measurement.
{"formula": "YO", "space_group": "Pmmn", "property": "relaxed structure and formation energy", "method": {"name": "r²SCAN", "program": "dft", "known_error": "On oxides and halides in our tests, it missed measured formation enthalpies by 0.07 eV per atom and volumes by 1% on average. Its competing phases and elements may have used any of our builds. Put on one zero, their energies agreed within 0.13 meV per atom in nine of ten, but about one magnetic run in fifty ended in another state."}, "notes": ["A learned potential took the relaxation's first steps, and DFT finished it. No distortion of lower symmetry was looked for, except any that an order of spins or orbitals brings, so the crystal may be unstable against one.", "The hull is built from a list of measured and predicted phases of these elements, in the same method. Most of those were relaxed by a learned potential and then loosely by DFT, which in a few left the potential's cell as it was.", "In our tests the cohesive energies of 22 transition metals missed by 0.4 eV per atom on average, and a compound carries its elements' errors in proportion.", "A label such as Y1 counts that element's sites, in the structure's order.", "The formation energy is relative to hcp Y (ferromagnetic in r²SCAN, unlike the real metal; the moments lower that metal by about 40 meV per Y atom) and O₂ molecules.", "r²SCAN can choose the wrong magnetic order, or give one to a crystal that really has none."], "caution": "Some of these results are doubtful; see the notes after them.", "structure": {"origin_choice": 2, "cell": {"a": 3.771, "b": 11.119, "c": 5.354}, "sites": [["Y", "2a", 0.25, 0.25, 0.224], ["Y", "4e", 0.25, 0.5867, 0.288], ["O", "2b", 0.25, 0.75, 0.0344], ["O", "4e", 0.25, 0.0984, 0.4924]], "relaxed_in": "r²SCAN", "before_relaxation": {"source": "a calculated one from the Alexandria database", "space_group": "Pmmn", "origin_choice": 2, "cell": {"a": 3.831, "b": 11.075, "c": 5.318}, "sites": [["Y", "2a", 0.25, 0.25, 0.2101], ["Y", "4e", 0.25, 0.5812, 0.2795], ["O", "2b", 0.25, 0.75, 0.0295], ["O", "4e", 0.25, 0.1018, 0.5008]]}}, "values": {"formation_energy_eV_per_atom": -3.13, "energy_above_hull_meV_per_atom": 97, "cohesive_energy_eV_per_atom": 6.61, "band_gap_eV": 0.26, "gap_is_direct": false, "least_direct_gap_eV": 0.76, "density_g_per_cm3": 4.66, "volume_Å3_per_atom": 18.71, "magnetic_order": "antiferromagnetic", "kind_of_order_is_decided_in_this_method": true, "net_moment_μB_per_formula_unit": 0.0, "dimensions_of_bonding": 3, "is_polar": false, "nearest_neighbours_Å": {"Y–O": 2.22}, "neighbours": {"Y1": "4 O (2 at 2.22 and 2 at 2.34 Å) [YO₄ tetrahedron, angles 99 to 113°]", "Y2": "4 O (2 at 2.23, 1 at 2.27 and 1 at 2.33 Å) [YO₄, with angles of 79, 106, 116 and 171°]", "O1": "4 Y (2 at 2.27 and 2 at 2.34 Å)", "O2": "4 Y (1 at 2.22, 2 at 2.23 and 1 at 2.33 Å)"}, "shortest_distances_of_other_pairs_Å": {"Y–Y": 3.53}, "lowest_mixture_of_other_formulas": [{"formula": "Y2O3", "space_group": "Ia-3", "share_of_atoms": 0.833, "formation_energy_eV_per_atom": -3.871, "structure_is_from": "the Materials Project"}, {"formula": "Y", "share_of_atoms": 0.167}], "energy_above_that_mixture_meV_per_atom": 97}, "notes_on_the_results": {"notes": ["Through its 4 O, Y1 shares corners with 12 Y (Y–O–Y 107 to 113°). Through its 4 O, Y2 shares edges with 2 Y, and corners with 8 Y (Y–O–Y 106 to 116°).", "Another structure of this formula, one from the Materials Project in space group P6_3/mmc, lies 140 meV per atom above the crystal.", "The band gap is indirect, from the zone-boundary point k = (0, 0.5, 0.5) to the zone-boundary point k = (0.5, 0, 0). The least direct gap lies at the zone-boundary point k = (0.5, 0, 0.5). Here k is in the reciprocal axes of the conventional cell.", "In r²SCAN, a gap as narrow as this crystal's is often half the real one, or less."]}, "run_times": {"relaxation_and_ground_state": ["The learned potential PET-MAD, first guess at the structure, which DFT may not use (12 atoms): 16 s on 4 vCPUs (AMD EPYC).", "r²SCAN single point, 10 runs (12 atoms): from 9 s (80 k-points, light settings) to 45 s (180 k-points, spin-polarised) on 4 vCPUs, summing to 3.8 min.", "r²SCAN single point, 5 runs: from 6 s (24 atoms, 40 k-points, spin-polarised, light settings) to 10 s (12 atoms, 420 k-points, spin-polarised) on 16 vCPUs, summing to 42 s.", "r²SCAN relaxation, 4 runs (12 atoms, 180 k-points, 8 steps): from 9 s to 21 s (spin-polarised) on 16 vCPUs (AMD EPYC), summing to 59 s.", "r²SCAN single point with band energies, 3 runs (12 atoms, 180 k-points, spin-polarised): from 10 s (bands at 24 k-points) to 16 s (bands at 109 k-points) on 16 vCPUs (AMD EPYC), summing to 37 s.", "Together these used 53 vCPU-minutes."]}}